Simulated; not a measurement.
{"formula": "K2EuTa5O15", "space_group": "Pbam", "property": "effective masses", "method": {"name": "r²SCAN without spin–orbit coupling or phonons, as the bare bands' conductivity masses, averaged over each edge's carriers at 300 K", "program": "The DFT code and BoltzTraP2 26.3.1"}, "notes": ["A carrier's mass is the harmonic mean over directions.", "The distance to the next band is the least at one k-point, among the states within 0.1 eV of the edge.", "A density-of-states mass is that of one band with both spins which would hold as many carriers.", "Spin–orbit coupling on its heavy atoms can change the masses markedly.", "The moments are held in their order, which a real crystal may have lost at 300 K. Another order, even of nearly the same energy, can halve or double a heavy mass.", "Values are capped at 50 mₑ. A heavier mass is only rough, and the interpolation's noise can make it far too light.", "Coordinates of k are in the reciprocal axes of the conventional cell.", "The remaining notes are on the crystal's structure and ground state.", "r²SCAN puts Eu's filled 4f levels too high, which narrows the gap of a compound of divalent Eu or closes it, and its volume can be 5% too small. It also binds trivalent Eu too weakly, by about 0.6 eV for each Eu atom beyond its usual error, in our test against measurement.", "Beside the open 4f shell of trivalent Ce, Eu or Yb, the gap in r²SCAN usually opens at the 4f levels, and was 4 to 8 times too narrow in our tests on five oxides.", "r²SCAN can choose the wrong magnetic order, or give one to a crystal that really has none."], "caution": "Some of these results are doubtful; see the notes after them.", "structure": {"cell": {"a": 12.507, "b": 12.631, "c": 3.907}, "sites": [["K", "4g", 0.1651, 0.3258, 0], ["Eu", "2a", 0, 0, 0], ["Ta", "2d", 0, 0.5, 0.5], ["Ta", "4h", 0.074, 0.788, 0.5], ["Ta", "4h", 0.2139, 0.0785, 0.5], ["O", "2c", 0, 0.5, 0], ["O", "4g", 0.0809, 0.8112, 0], ["O", "4g", 0.1921, 0.0729, 0], ["O", "4h", 0.0021, 0.6557, 0.5], ["O", "4h", 0.0686, 0.1479, 0.5], ["O", "4h", 0.1168, 0.947, 0.5], ["O", "4h", 0.1594, 0.4948, 0.5], ["O", "4h", 0.2153, 0.7161, 0.5]], "relaxed_in": "r²SCAN", "starting_structure": "a measured one from the Crystallography Open Database"}, "values": {"electron_mass_mₑ": 29, "electron_masses_by_direction_mₑ": {"along c": 10, "along a": "over 50", "along b": "over 50"}, "electron_density_of_states_mass_mₑ": 12, "effective_density_of_conduction_states_at_300_K_per_cm3": 1e+21, "conduction_bottom_at": "zone-boundary point k = (0.5, 0.5, 0)", "distance_to_the_next_conduction_band_of_its_spin_eV": 0.0, "distance_to_the_conduction_bottom_of_the_other_spin_eV": 2.58, "hole_mass_mₑ": 4.5, "hole_masses_by_direction_mₑ": {"along c": 2.4, "along a": 4.7, "along b": 43}, "hole_density_of_states_mass_mₑ": 4.6, "effective_density_of_valence_states_at_300_K_per_cm3": 2.5e+20, "valence_top_at": "zone-boundary point k = (0, 0, 0.5)", "distance_to_the_next_valence_band_of_its_spin_eV": 0.0, "distance_to_the_valence_top_of_the_other_spin_eV": 0.1}, "ground_state": {"method": "r²SCAN", "program": "dft", "energy_above_hull_meV_per_atom": 0, "magnetic_order": "ferromagnetic", "kind_of_order_is_decided_in_this_method": false}, "notes_on_the_results": {"notes": ["Electrons, whose edge lies at the zone-boundary point k = (0.5, 0.5, 0): 10.1 mₑ along c, 280 along a and 510 along b, with a harmonic mean of 28.6. Their density-of-states mass, that of one band with both spins which would hold as many carriers as all their valleys do, is 12.0 mₑ. Two bands of one spin meet at the edge, to within 5 meV. The other spin's edge lies about 2.58 eV higher.", "Two bands of one spin meet at the valence top, to within 5 meV.", "The gap of these bands, 0.31 eV, is well under HSE06's, 2.30, so their edges may be other states than the real ones, or have other shapes.", "The remaining notes are on the crystal's structure and ground state.", "The crystal's relaxation began in space group P4/mbm with 46 atoms in the primitive cell, and didn't keep that symmetry.", "Its Eu has a moment of about 6 μB, which marks it as trivalent, or nearly so. The real trivalent ion has no moment in its ground state, since its orbital moment, which is left out here, cancels its spin. r²SCAN also puts its one empty majority-spin 4f level at or just above the Fermi level, which closes any real gap or makes it far too narrow.", "The magnetic order is undecided, since no other order was obtained on this structure."], "on_the_method": {"known_error": "We have no test on magnets or on bands as narrow as its electrons' and holes', whose masses depend strongly on the functional, and whose real carriers often hop as small polarons."}}, "run_times": {"this_property": ["r²SCAN single point with band energies, 7 runs (46 atoms, 144 k-points, spin-polarised): from 68 s (bands at 28 k-points) to 3.3 min (bands at 160 k-points) on 16 vCPUs (AMD EPYC), summing to 18 min.", "BoltzTraP2, band interpolation and Boltzmann transport (46 atoms, 22 bands, 305 irreducible k-points): 6 s on 4 vCPUs (AMD EPYC).", "Together these used 4.9 vCPU-hours."]}}